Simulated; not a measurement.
{"series": "on bare Al(111): WCl₅ loses one Cl after another, the first as it arrives from the gas", "what_changes": "the number of ligands already lost", "about": "These values are gathered from the members' own records, and the series may have further members that aren't given here. A pair of members is compared in the methods that have both. The methods disagree on it if two put it in opposite orders, each by more than any stated margin, and it's otherwise too close to tell if one is within that margin. Signs are counted likewise. A percentage is null where the mean size is within the margin. Agreement between methods doesn't show that they're right.", "quantities": [{"quantity": "the barrier from the lowest earlier minimum on the surface to the saddle, in eV", "methods_and_checks": [{"for": ["0"], "about": "Plane-wave PAW DFT on slabs in the DFT code, with no zero-point terms. A learned potential proposed the structures, r²SCAN+rVV10 converged them, and any other method is a single point on those. This sort of step missed our check against measurements. Against 10 barriers from the gas to the dissociation of H₂, CH₄ and NH₃ on elemental metals, derived from experiments, r²SCAN+rVV10 was off by 0.34 eV on average (55% of their mean size), and too low in 9. Of 24 differences over 0.3 eV between those cases, r²SCAN+rVV10 had the right sign in 24, and was off by 0.26 eV (35%) on average. Most of the references are for a rigid face, where ours relaxes. That of H₂ on Ru is on the way in from the gas, where ours is a later saddle. No precursor was checked. RPBE has no dispersion term, so can put a state that dispersion binds, as it does a large adsorbed molecule, far too high. The methods' agreement is therefore also counted without it."}, {"for": ["1"], "about": "Plane-wave PAW DFT on slabs in the DFT code, with no zero-point terms. A learned potential proposed the structures, r²SCAN+rVV10 converged them, and any other method is a single point on those. This sort of step hasn't been checked against measurements. Where 17 of our saddles' energies from the gas were set against experiments, mostly for small molecules on silicon and metals, r²SCAN+rVV10 was off by 0.38 eV on average (70% of their mean size), and too low in 16. On the same structures the error was 0.30 eV (55%) in rev-vdW-DF2, 0.28 eV (51%) in RPBE. RPBE has no dispersion term, so can put a state that dispersion binds, as it does a large adsorbed molecule, far too high. The methods' agreement is therefore also counted without it."}], "members": [{"member": "0", "r²SCAN+rVV10": 0.15, "rev-vdW-DF2": 0.2, "RPBE": 0.09}, {"member": "1", "note": "Its own record lists a doubt. Its saddle is very loose, or another motion's.", "r²SCAN+rVV10": 0.62, "rev-vdW-DF2": 0.55, "RPBE": 0.37}], "agreement": {"margin": 0.03, "all methods but RPBE": {"on_each_member's_sign": {"agree": 2, "disagree": 0}, "on_each_pair's_order": {"agree": 1, "disagree": 0}}, "all methods": {"on_each_member's_sign": {"agree": 2, "disagree": 0}, "on_each_pair's_order": {"agree": 1, "disagree": 0}}, "rev-vdW-DF2 against r²SCAN+rVV10": {"on_each_member's_sign": {"agree": 2, "disagree": 0}, "on_each_pair's_order": {"agree": 1, "disagree": 0}, "mean_difference": -0.01, "mean_absolute_difference_as_percent_of_the_mean_size": 15.6, "mean_absolute_difference_in_changes_between_members_as_percent_of_their_mean_size": 25.5}, "RPBE against r²SCAN+rVV10": {"on_each_member's_sign": {"agree": 2, "disagree": 0}, "on_each_pair's_order": {"agree": 1, "disagree": 0}, "mean_difference": -0.155, "mean_absolute_difference_as_percent_of_the_mean_size": 40.3, "mean_absolute_difference_in_changes_between_members_as_percent_of_their_mean_size": 40.4}}}, {"quantity": "the largest rise on the whole way from the reactants to the products, any desorption included, in eV", "methods_and_checks": [{"for": ["0"], "about": "Plane-wave PAW DFT on slabs in the DFT code, with no zero-point terms. A learned potential proposed the structures, r²SCAN+rVV10 converged them, and any other method is a single point on those. This sort of step missed our check against measurements. Against 10 barriers from the gas to the dissociation of H₂, CH₄ and NH₃ on elemental metals, derived from experiments, r²SCAN+rVV10 was off by 0.34 eV on average (55% of their mean size), and too low in 9. Of 24 differences over 0.3 eV between those cases, r²SCAN+rVV10 had the right sign in 24, and was off by 0.26 eV (35%) on average. Most of the references are for a rigid face, where ours relaxes. That of H₂ on Ru is on the way in from the gas, where ours is a later saddle. No precursor was checked. RPBE has no dispersion term, so can put a state that dispersion binds, as it does a large adsorbed molecule, far too high. The methods' agreement is therefore also counted without it."}, {"for": ["1"], "about": "Plane-wave PAW DFT on slabs in the DFT code, with no zero-point terms. A learned potential proposed the structures, r²SCAN+rVV10 converged them, and any other method is a single point on those. This sort of step hasn't been checked against measurements. Where 17 of our saddles' energies from the gas were set against experiments, mostly for small molecules on silicon and metals, r²SCAN+rVV10 was off by 0.38 eV on average (70% of their mean size), and too low in 16. On the same structures the error was 0.30 eV (55%) in rev-vdW-DF2, 0.28 eV (51%) in RPBE. RPBE has no dispersion term, so can put a state that dispersion binds, as it does a large adsorbed molecule, far too high. The methods' agreement is therefore also counted without it."}], "members": [{"member": "0", "r²SCAN+rVV10": 0.15, "rev-vdW-DF2": 0.2, "RPBE": 0.09}, {"member": "1", "note": "Its own record lists a doubt. Its saddle is very loose, or another motion's.", "r²SCAN+rVV10": 0.62, "rev-vdW-DF2": 0.55, "RPBE": 0.37}], "agreement": {"margin": 0.03, "all methods but RPBE": {"on_each_member's_sign": {"agree": 2, "disagree": 0}, "on_each_pair's_order": {"agree": 1, "disagree": 0}}, "all methods": {"on_each_member's_sign": {"agree": 2, "disagree": 0}, "on_each_pair's_order": {"agree": 1, "disagree": 0}}, "rev-vdW-DF2 against r²SCAN+rVV10": {"on_each_member's_sign": {"agree": 2, "disagree": 0}, "on_each_pair's_order": {"agree": 1, "disagree": 0}, "mean_difference": -0.01, "mean_absolute_difference_as_percent_of_the_mean_size": 15.6, "mean_absolute_difference_in_changes_between_members_as_percent_of_their_mean_size": 25.5}, "RPBE against r²SCAN+rVV10": {"on_each_member's_sign": {"agree": 2, "disagree": 0}, "on_each_pair's_order": {"agree": 1, "disagree": 0}, "mean_difference": -0.155, "mean_absolute_difference_as_percent_of_the_mean_size": 40.3, "mean_absolute_difference_in_changes_between_members_as_percent_of_their_mean_size": 40.4}}}, {"quantity": "the reaction energy, in eV", "methods_and_checks": [{"for": ["0"], "about": "Plane-wave PAW DFT on slabs in the DFT code, with no zero-point terms. A learned potential proposed the structures, r²SCAN+rVV10 converged them, and any other method is a single point on those. This sort of step missed our check against measurements. Against 10 barriers from the gas to the dissociation of H₂, CH₄ and NH₃ on elemental metals, derived from experiments, r²SCAN+rVV10 was off by 0.34 eV on average (55% of their mean size), and too low in 9. Of 24 differences over 0.3 eV between those cases, r²SCAN+rVV10 had the right sign in 24, and was off by 0.26 eV (35%) on average. Most of the references are for a rigid face, where ours relaxes. That of H₂ on Ru is on the way in from the gas, where ours is a later saddle. No precursor was checked. RPBE has no dispersion term, so can put a state that dispersion binds, as it does a large adsorbed molecule, far too high. The methods' agreement is therefore also counted without it."}, {"for": ["1"], "about": "Plane-wave PAW DFT on slabs in the DFT code, with no zero-point terms. A learned potential proposed the structures, r²SCAN+rVV10 converged them, and any other method is a single point on those. This sort of step hasn't been checked against measurements. Where 17 of our saddles' energies from the gas were set against experiments, mostly for small molecules on silicon and metals, r²SCAN+rVV10 was off by 0.38 eV on average (70% of their mean size), and too low in 16. On the same structures the error was 0.30 eV (55%) in rev-vdW-DF2, 0.28 eV (51%) in RPBE. RPBE has no dispersion term, so can put a state that dispersion binds, as it does a large adsorbed molecule, far too high. The methods' agreement is therefore also counted without it."}], "members": [{"member": "0", "r²SCAN+rVV10": -3.37, "rev-vdW-DF2": -3.42, "RPBE": -1.89}, {"member": "1", "note": "Its own record lists a doubt.", "r²SCAN+rVV10": 0.25, "rev-vdW-DF2": -0.49, "RPBE": -0.15}], "agreement": {"margin": 0.03, "all methods but RPBE": {"on_each_member's_sign": {"agree": 1, "disagree": 1}, "on_each_pair's_order": {"agree": 1, "disagree": 0}}, "all methods": {"on_each_member's_sign": {"agree": 1, "disagree": 1}, "on_each_pair's_order": {"agree": 1, "disagree": 0}}, "rev-vdW-DF2 against r²SCAN+rVV10": {"on_each_member's_sign": {"agree": 1, "disagree": 1}, "on_each_pair's_order": {"agree": 1, "disagree": 0}, "mean_difference": -0.395, "mean_absolute_difference_as_percent_of_the_mean_size": 21.8, "mean_absolute_difference_in_changes_between_members_as_percent_of_their_mean_size": 19.1}, "RPBE against r²SCAN+rVV10": {"on_each_member's_sign": {"agree": 1, "disagree": 1}, "on_each_pair's_order": {"agree": 1, "disagree": 0}, "mean_difference": 0.54, "mean_absolute_difference_as_percent_of_the_mean_size": 51.9, "mean_absolute_difference_in_changes_between_members_as_percent_of_their_mean_size": 51.9}}}]}